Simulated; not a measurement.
{"formula": "NaCu2NbS4", "space_group": "Ama2", "property": "Seebeck coefficient against doping and temperature", "of": {"carriers": "holes"}, "method": {"name": "Boltzmann equation at a constant relaxation time, on r²SCAN's bands with spin–orbit coupling", "program": "The DFT code and BoltzTraP2 26.3.1", "known_error": "In our only tests with gaps over 1 eV in r²SCAN, on three oxides and TiCoSb, whose gaps reach 2.2 eV, it fell short of all 14 measured coefficients, typically by a third. Our checks add no k-points between the lines that a note describes, so a value can occasionally be off by several times what they show, above all where many bands cross near an edge, as in a supercell."}, "notes": ["Each mass is that of one parabolic band with as many holes and the same conductivity or Seebeck coefficient.", "While one sign of carrier conducts, the coefficient depends on how the relaxation time changes with energy, and not on its length. The second set of values has scattering in proportion to the density of states, which in doped crystals missed measurements by more, nearly always falling short, and sometimes had the wrong sign.", "Doping only moves the Fermi level in the static crystal's bands, which is crude at 10²¹ per cm³. Phonon drag and polarons are left out, and whether the crystal can be so doped or so heated isn't calculated.", "The remaining notes are on the crystal's structure and ground state.", "r²SCAN puts Cu's and Ag's filled d levels too high, so such a compound's gap is typically 0.6 to 1.1 eV too narrow, and can close."], "caution": "Some of these results are doubtful; see the notes after them.", "structure": {"cell": {"a": 7.528, "b": 18.346, "c": 5.541}, "sites": [["Na", "4b", 0.25, 0.1707, 0], ["Cu", "4a", 0, 0, 0.0819], ["Cu", "4b", 0.25, 0.3971, 0.0678], ["Nb", "4b", 0.25, 0.3895, 0.5658], ["S", "4b", 0.25, 0.2934, 0.3071], ["S", "4b", 0.25, 0.4958, 0.3329], ["S", "8c", 0.0046, 0.3961, 0.8148]], "relaxed_in": "r²SCAN", "starting_structure": "a measured one from the Crystallography Open Database"}, "values": {"net_doping_per_cm3": [1e+18, 1e+19, 1e+20, 1e+21], "seebeck_coefficient_microvolt_per_K": {"300 K": [680, 482, 289, 117], "600 K": [758, 560, 362, 168], "900 K": [788, 589, 391, 192]}, "seebeck_coefficient_with_scattering_by_density_of_states_microvolt_per_K": {"300 K": [591, 394, 210, 88], "600 K": [714, 516, 321, 146], "900 K": [763, 565, 367, 176]}, "seebeck_coefficient_by_axis_microvolt_per_K": {"a": {"300 K": [680, 482, 287, 104], "600 K": [743, 544, 346, 148], "900 K": [770, 572, 373, 173]}, "b": {"300 K": [606, 408, 213, 53], "600 K": [693, 494, 297, 114], "900 K": [740, 542, 344, 153]}, "c": {"300 K": [713, 515, 325, 174], "600 K": [812, 613, 416, 218], "900 K": [829, 631, 432, 229]}}, "conductivity_over_relaxation_time_1e18_per_ohm_m_s": {"300 K": [0.014, 0.14, 1.3, 11], "600 K": [0.011, 0.11, 1.1, 9.8], "900 K": [0.0091, 0.091, 0.9, 8.4]}, "conductivity_over_relaxation_time_by_axis_1e18_per_ohm_m_s": {"a": {"300 K": [0.031, 0.31, 3.0, 26], "600 K": [0.023, 0.23, 2.3, 20], "900 K": [0.018, 0.18, 1.8, 16]}, "b": {"300 K": [0.0027, 0.027, 0.24, 1.0], "600 K": [0.0012, 0.012, 0.12, 0.79], "900 K": [0.00078, 0.0078, 0.076, 0.6]}, "c": {"300 K": [0.0069, 0.069, 0.68, 7.1], "600 K": [0.0081, 0.081, 0.82, 8.7], "900 K": [0.0085, 0.085, 0.86, 8.8]}}, "undoped_seebeck_coefficient_microvolt_per_K": {"900 K": 56}, "undoped_seebeck_coefficient_with_scattering_by_density_of_states_microvolt_per_K": {"900 K": -162}, "undoped_seebeck_coefficient_by_axis_microvolt_per_K": {"a": {"900 K": 141}, "b": {"900 K": null}, "c": {"900 K": -76}}, "undoped_conductivity_over_relaxation_time_1e18_per_ohm_m_s": {"900 K": 8.4e-05}, "undoped_conductivity_over_relaxation_time_by_axis_1e18_per_ohm_m_s": {"a": {"900 K": 0.00016}, "b": {"900 K": 8e-06}, "c": {"900 K": 8.9e-05}}, "undoped_carriers_of_each_sign_per_cm3": {"900 K": 4800000000000000.0}, "fermi_level_below_the_valence_band_top_eV": {"300 K": [-0.13, -0.07, -0.01, 0.07], "600 K": [-0.33, -0.21, -0.09, 0.05], "900 K": [-0.55, -0.37, -0.19, 0.0]}, "conductivity_mass_in_electron_masses": {"300 K": [2.1, 2.1, 2.1, 2.5], "600 K": [2.6, 2.6, 2.6, 2.9], "900 K": [3.1, 3.1, 3.1, 3.4]}, "seebeck_mass_in_electron_masses": {"300 K": [4.2, 4.3, 4.3, 4.4], "600 K": [3.9, 3.9, 3.9, 3.6], "900 K": [3.3, 3.3, 3.2, 3.0]}, "highest_power_factor_over_relaxation_time_1e10_W_per_m_K2_s": {"300 K": 17, "600 K": 28, "900 K": 31}, "doping_at_that_power_factor_per_cm3": {"300 K": 6e+20, "600 K": 9e+20, "900 K": 1e+21}, "seebeck_coefficient_at_that_power_factor_microvolt_per_K": {"300 K": 157, "600 K": 181, "900 K": 192}, "gap_of_these_bands_eV": 1.91}, "ground_state": {"method": "r²SCAN", "program": "dft", "energy_above_hull_meV_per_atom": 24, "magnetic_order": "none"}, "notes_on_the_results": {"notes": ["The bands have a gap of 1.91 eV, against a gap of 1.92 eV without spin–orbit coupling.", "Within 0.3 eV of their top, the valence bands have maxima at the zone-boundary point k = (0, 1, 0) (one valley), at the zone-boundary point k = (0, 0.5, 0.5) (2 valleys, 0.02 eV lower), at a point near k = (0, 0.01, 0.51) (one valley, in one spin–orbit branch, 0.09 eV lower), at a point near k = (0, 0, 0.53) (2 valleys, in one spin–orbit branch, 0.09 eV lower) and further off at other points. Here k is in the reciprocal axes of the conventional cell. Valleys with a barrier of under 15 meV between them count as one. Where the coupling parts the spins, a valley that is named for a point may lie beside it. Where two bands cross, the interpolation can make the crossing look like a valley.", "The sums count the calculated bands' states within 1.2 eV of the band edges, with BoltzTraP2's limit on the Fermi function's argument (fd._FD_XMAX) set to 60. For the second set, our script finds the mean squared velocity at each energy in bins of 0.005 meV, on up to eight randomly shifted k-meshes.", "BoltzTraP2 interpolated the bands from 204 k-points that symmetry leaves distinct, and misses further points near the edges by about 1 meV. The crystal's lattice planes lie up to 9.2 Å apart, so each k-point near a band edge was put on a line of 12 across the zone, at right angles to those planes. As a check, the sums were repeated with lines of half as many, and with a Fourier series that is smoother from one line to the next, each time with other random shifts. That changes the given tables of Seebeck coefficients and conductivities by 4% or less, with a coefficient's size taken as at least 86 μV/K and at most 500. Any that it changes by over 5%, or doesn't give, is null, as is an axis's coefficient wherever its conductivity is. So is any mass or power factor that rests on one, or itself changes by over 10%, or whose best doping isn't settled.", "The undoped values hang on the gap, and the coefficient above all on the assumption that electrons and holes have the same relaxation time. At 900 K the two sets disagree even in its sign, so the bands alone don't settle it. At 900 K they hold only for a perfect crystal, since a real one's defects can outnumber so few carriers. At 300 and 600 K so few carriers cross the gap that they aren't given.", "The values without an axis are for grains of all orientations side by side. It can conduct under 5% as well along b as it does at best, so the coefficient there is of little use.", "The highest power factor is sought among the dopings of 10¹⁷ to 10²¹ per cm³ that give the coefficient the carriers' own sign, and leave the Fermi level within 0.5 eV of the gap. At 900 K it is still rising at one of those limits.", "The remaining notes are on the crystal's structure and ground state.", "The crystal's relaxation moved far from the starting structure."]}, "run_times": {"this_property": ["r²SCAN+SOC single point with band energies, 2 runs (16 atoms, 24 k-points): 44 s (bands at 30 k-points) and 4.5 min (bands at 94 k-points) on 16 vCPUs (Intel Xeon).", "r²SCAN+SOC single point with band energies (16 atoms, 24 k-points, bands at 122 k-points): 2.2 min on 16 vCPUs (Intel Xeon).", "BoltzTraP2, band interpolation and Boltzmann transport, 3 runs (16 atoms, 36 bands): from 25 s to 31 s (both of those: 204 irreducible k-points) on 4 vCPUs (AMD EPYC), summing to 81 s.", "BoltzTraP2, band interpolation and search for valleys (16 atoms, 36 bands, 88 irreducible k-points): 3 s on 4 vCPUs (AMD EPYC).", "Together these used 2.1 vCPU-hours."]}}